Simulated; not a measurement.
{"formula": "HgCd3S4", "space_group": "P-43m", "property": "relaxed structure and formation energy", "method": {"name": "r²SCAN+rVV10", "program": "dft", "known_error": "On compounds with a large volume per atom in our tests, it missed measured formation enthalpies by 0.06 eV per atom and volumes by 1.7% on average. Its competing phases and elements may have used one too. Put on one zero, their energies agreed within 0.13 meV per atom in nine of ten, but about one magnetic run in fifty ended in another state."}, "notes": ["A learned potential took the relaxation's first steps, and DFT finished it. No distortion of lower symmetry was looked for, except any that an order of spins or orbitals brings, so the crystal may be unstable against one.", "The values with spin–orbit coupling rest on a further run, with no atom moved. All the others leave it out.", "The hull is built from a list of measured and predicted phases of these elements, in the same method. Most of those were relaxed by a learned potential and then loosely by DFT, which in a few left the potential's cell as it was.", "The formation energy is relative to solid Hg, hcp Cd and orthorhombic S₈.", "Our list of phases has no other structure of this formula, so none was compared.", "Without spin–orbit coupling, a narrow gap in r²SCAN+rVV10 of a compound of Sb, Te, Hg or Tl can be too wide as well as too narrow."], "structure": {"cell": {"a": 5.861}, "sites": [["Hg", "1a", 0, 0, 0], ["Cd", "3c", 0, 0.5, 0.5], ["S", "4e", 0.2518, 0.2518, 0.2518]], "relaxed_in": "r²SCAN+rVV10", "before_relaxation": {"source": "a calculated one from the Alexandria database", "space_group": "P-43m", "cell": {"a": 5.943}, "sites": [["Hg", "1a", 0, 0, 0], ["Cd", "3c", 0, 0.5, 0.5], ["S", "4e", 0.252, 0.252, 0.252]]}}, "values": {"formation_energy_eV_per_atom": -0.635, "energy_above_hull_meV_per_atom": 15, "cohesive_energy_eV_per_atom": 2.76, "band_gap_eV": 1.03, "gap_is_direct": true, "least_direct_gap_eV": 1.03, "density_g_per_cm3": 5.49, "volume_Å3_per_atom": 25.17, "magnetic_order": "none", "formation_energy_with_spin_orbit_eV_per_atom": -0.637, "band_gap_with_spin_orbit_eV": 1.03, "least_direct_gap_with_spin_orbit_eV": 1.03, "dimensions_of_bonding": 3, "is_polar": false, "nearest_neighbours_Å": {"Cd–S": 2.53, "Hg–S": 2.56}, "neighbours": {"Hg": "4 S at 2.56 Å [HgS₄ tetrahedron]", "Cd": "4 S at 2.53 Å [CdS₄ tetrahedron]", "S": "3 Cd at 2.53 Å and 1 Hg at 2.56 Å"}, "lowest_mixture_of_other_formulas": [{"formula": "CdS", "space_group": "P6_3mc", "share_of_atoms": 0.75, "formation_energy_eV_per_atom": -0.786, "structure_is_from": "the Materials Project"}, {"formula": "HgS", "space_group": "P3_221", "share_of_atoms": 0.25, "formation_energy_eV_per_atom": -0.242, "structure_is_from": "the Materials Project"}], "energy_above_that_mixture_meV_per_atom": 15}, "notes_on_the_results": {"notes": ["Through its 4 S, Hg shares corners with 12 Cd. Through its 4 S, Cd shares corners with 4 Hg and 8 Cd (Cd–S–Cd 110°).", "The relaxed crystal is itself among the listed phases, one built by analogy.", "No moments survive from a start with parallel spins.", "The band gap is direct, at Γ."]}, "run_times": {"relaxation_and_ground_state": ["The learned potential PET-MAD, first guess at the structure, which DFT may not use (8 atoms): 9 s on 4 vCPUs (Intel Xeon).", "r²SCAN+rVV10 single point, 3 runs (8 atoms): from 7 s (32 k-points) to 13 s (54 k-points, spin-polarised) on 4 vCPUs (AMD EPYC), summing to 29 s.", "r²SCAN+rVV10 relaxation (8 atoms, 54 k-points, 5 steps): 11 s on 4 vCPUs (AMD EPYC).", "r²SCAN+rVV10 single point with band energies, 2 runs (8 atoms, 54 k-points): 6 s (bands at 2 k-points) and 8 s (bands at 19 k-points) on 4 vCPUs (AMD EPYC).", "r²SCAN+rVV10+SOC single point with band energies (8 atoms, 32 k-points, bands at 7 k-points): 16 s on 4 vCPUs (AMD EPYC).", "Together these used 5.3 vCPU-minutes."]}}